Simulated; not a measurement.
{"formula": "HfAu3", "space_group": "I4/mmm", "property": "Bader charges", "method": {"name": "r²SCAN, with Bader's analysis of the density", "program": "our DFT code", "known_error": "In our tests on over 100 crystals, our DFT code's and VASP's mean charges of an element differed by 0.01 e in the median, and by about 0.3 e at most, in perchlorates, where our DFT code's match a calculation with all the electrons."}, "notes": ["Sites are numbered by element in the order of the structure's list, and are given only where an element's atoms differ by 0.05 e or more.", "A Bader charge is not an oxidation state: in a salt it's usually smaller, and in an alloy it also counts how the atoms share the space.", "Our own script averages the atoms' charges, and gives any maximum of the density on a bond between two like atoms of a non-metal or metalloid to those atoms.", "Electrons between the atoms, as in an electride, count as an atom's unless the density has a maximum there.", "The values leave out spin–orbit coupling."], "structure": {"cell": {"a": 4.323, "c": 7.722}, "sites": [["Hf", "2a", 0, 0, 0], ["Au", "2b", 0, 0, 0.5], ["Au", "4d", 0, 0.5, 0.25]], "relaxed_in": "r²SCAN", "starting_structure": "a calculated one from the Alexandria database"}, "values": {"mean_charges_e": {"Hf": 1.94, "Au": -0.65}, "charges_of_unlike_sites_e": {"Au1": -0.52, "Au2": -0.71}, "mean_basin_volumes_Å3": {"Hf": 12.9, "Au": 19.8}}, "ground_state": {"method": "r²SCAN", "program": "our DFT code", "energy_above_hull_meV_per_atom": 57, "magnetic_order": "none"}, "notes_on_the_results": {"notes": ["The remaining notes are on the crystal's structure and ground state.", "The crystal lies 57 meV per atom above another structure of this formula, one from the Materials Project in space group Pmmn."]}, "run_times": {"this_property": ["Our DFT code, r²SCAN single point with Bader charges (4 atoms, 15×15×15 k-mesh): 17 s on 4 vCPUs (AMD EPYC)."]}}